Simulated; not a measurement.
{"formula": "CrMnIrGe", "space_group": "F-43m", "property": "magnetic ground state among collinear orders", "method": {"name": "r²SCAN", "program": "dft", "known_error": "On metals of V to Ni other than oxides and halides in our tests, it told rightly whether a magnet has a net moment or is an antiferromagnet in 82 of 96, made strong magnets' net moments 14% too large on average, and gave moments to 13 of 22 that have no magnetic order. Its competing phases and elements may have used any of our builds. Put on one zero, their energies agreed within 0.13 meV per atom in nine of ten, but about one magnetic run in fifty ended in another state."}, "notes": ["The moments are spins alone, and a site's is that within a sphere whose radius is about 0.4 of its atom's shortest bond.", "The values with spin–orbit coupling rest on a further run, with no atom moved and the spins started along c. All the others leave it out.", "Moments that are too large can reverse the polarisation's sign, as they do in iron.", "r²SCAN puts the magnetic metals Cr, Fe and Co too low in energy beside many of their compounds, so one that has been made can seem unstable, most of all where that element is among its competing phases.", "In our tests r²SCAN made most magnetic metals' net moments too large, a few by over half. A weak moment can be several times too large, and even a large one may not be real."], "caution": "Some of these results are doubtful; see the notes after them.", "structure": {"cell": {"a": 6.027}, "sites": [["Cr", "4a", 0, 0, 0], ["Mn", "4c", 0.25, 0.25, 0.25], ["Ir", "4b", 0.5, 0.5, 0.5], ["Ge", "4d", 0.75, 0.75, 0.75]], "relaxed_in": "r²SCAN", "starting_structure": "a calculated one from the Open Quantum Materials Database"}, "values": {"magnetic_order": "ferrimagnetic", "kind_of_order_is_decided_in_this_method": true, "net_moment_μB_per_formula_unit": 1.7, "magnetisation_T": 0.36, "site_moments_μB": {"Cr": -2.47, "Mn": 3.74, "Ir": 0.33, "Ge": 0.09}, "spin_polarisation_at_fermi_level_percent": -67, "with_spin_orbit": {"sizes_of_spin_moments_μB": {"Cr": 2.46, "Mn": 3.73, "Ir": 0.32}, "net_spin_moment_μB_per_formula_unit": 1.68}, "without_it_on_the_same_k_points": {"sizes_of_spin_moments_μB": {"Cr": 2.47, "Mn": 3.74, "Ir": 0.33}, "net_spin_moment_μB_per_formula_unit": 1.7}, "list_of_orders": [{"order": "the ground state's order (spins opposed in all of the Cr–Mn pairs at 2.61 Å)", "energy_meV_per_magnetic_atom": -287}, {"order": "spins opposed in 3/4 of the Cr–Mn pairs at 2.61 Å", "energy_meV_per_magnetic_atom": -198}, {"order": "spins opposed in half of the Cr–Mn pairs at 2.61 Å (3.0 μB on Cr)", "energy_meV_per_magnetic_atom": -32}, {"order": "parallel spins (3.5 μB on Cr)", "energy_meV_per_magnetic_atom": 0}]}, "ground_state": {"method": "r²SCAN", "program": "dft", "energy_above_hull_meV_per_atom": 40}, "notes_on_the_results": {"notes": ["By their coarse meshes of k-points, the list's energies can be several meV off.", "The polarisation is averaged over about 0.1 eV, and is negative since it favours the minority spin.", "In a separate calculation of its elastic constants at 0 K, a strain lowered the structure's energy, so it came out mechanically unstable. These values are for it undistorted.", "Spins are opposed in all of the Cr–Mn pairs at 2.61 Å.", "This is the lowest state found from 12 collinear starts. The list's distances and energies, per Cr or Mn atom, are from rougher runs with fewer k-points, on one structure close to the final one. With the two compared states relaxed and with the full k-points, this state lies 237 meV per Cr or Mn atom below parallel spins. The list leaves out further states, from +2.5 up.", "It isn't a half-metal: the minority spin has a gap of 0.23 eV, but the Fermi level lies 0.15 eV above it.", "Spin–orbit coupling takes the ground state's density of states at the Fermi level from 0.53 to 0.41 per eV per atom."]}}